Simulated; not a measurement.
{"formula": "Tl2SeO4", "space_group": "Pnma", "property": "lattice thermal conductivity", "of": {"temperature_K": 600}, "method": {"name": "the phonons' Boltzmann equation with three-phonon, four-phonon and isotope scattering, and wave-like tunnelling between branches, on forces from r²SCAN", "program": "The DFT code, phono3py 4.13 and FourPhonon 1.3, with our own scripts for the force constants", "known_error": "In our tests near 300 K, some in PBEsol, crystals that were too anharmonic for this method or had imaginary modes came out at 0.3 to 4 times the measured value."}, "notes": ["An element's sites are numbered in the order in which the structure lists them.", "Wavevectors q are in the reciprocal axes of the conventional cell.", "The vibrations are calculated without spin–orbit coupling, which can shift them with such heavy atoms.", "The remaining notes are on the crystal's structure and ground state.", "The gap in r²SCAN is typically 20 to 30% too narrow, by our tests.", "With spin–orbit coupling a gap in r²SCAN is usually too narrow, so it needn't be nearer the real one than the gap without."], "caution": "Some of these results are doubtful; see the notes after them.", "values": {"conductivity_W_per_m_K": null}, "structure": {"cell": {"a": 8.008, "b": 5.874, "c": 11.257}, "sites": [["Tl", "4c", 0.0153, 0.25, 0.2226], ["Tl", "4c", 0.3252, 0.25, 0.9186], ["Se", "4c", 0.2933, 0.25, 0.5712], ["O", "4c", 0.2537, 0.25, 0.4265], ["O", "4c", 0.4953, 0.25, 0.5982], ["O", "8d", 0.2077, 0.0176, 0.6277]], "relaxed_in": "r²SCAN", "starting_structure": "a measured one from the Crystallography Open Database"}, "ground_state": {"method": "r²SCAN", "program": "dft", "energy_above_hull_meV_per_atom": 0, "magnetic_order": "none"}, "notes_on_the_results": {"notes": ["The conductivity isn't settled, since at 600 K the calculated widths of its phonons are on average 78.5% of their frequencies, counting none as over 100%, and we trust this perturbation theory only up to 8%. Without four-phonon scattering, whose calculated rates are unsure once they are so high, the mean width would be 46.7%. The fitted force constants give no imaginary phonon.", "The solution itself came to 1.45 W/(m K), as a mean over directions. That and the figures below may be far off, and count as no values. In our tests, crystals that were too anharmonic mostly came out at 0.4 to 0.9 times their measured conductivities, but CuI at 4 times. The force constants were fitted to the forces in 50 randomly displaced supercells, with Born charges found by perturbation theory with r²SCAN.", "By direction, the solution came to 1.51 W/(m K) along a, 1.38 along b and 1.46 along c.", "The heat capacity is 2.04 MJ/(m³ K). In displacements as large as classical thermal motion's, the cubic forces are 25% of the harmonic ones. The strongest bonds set that figure, which says little of a loosely held atom. Over all the modes, most of which carry little heat, the phonons' widths are on average 78.5% of their frequencies, and would be 46.7% without four-phonon scattering. Four-phonon collisions make 80% of the scattering of those that carry the heat.", "Half of the heat is carried by phonons below 318 cm⁻¹, and nine tenths below 398, in a spectrum that reaches 879 and whose widest gap runs from 410 to 802. Half is carried by free paths of over 0.04 nm, in modes that hold 7.3% of the heat capacity. Half is carried by phonons that are faster than 0.61 km/s, and half by those that live longer than 0.08 ps. These medians follow whichever modes still carry the heat, so more scattering can raise them.", "By frequency, in steps of 50 cm⁻¹ from zero, the shares of the heat are 23, 5, 4, 0, 0, 1, 24, 34 and 5%, with 4% above 450. By branch, counted from the lowest at each wavevector, the first 6 carry 3, 6, 1, 0, 2 and 0%, and the other 78 together 88%.", "These are the 8 modes with the largest shares of the heat on this mesh of 225 wavevectors, each with its number of equivalent wavevectors, its frequency, speed and lifetime, and their joint share: branch 2 at q = (1/5, 0, 0), ×2, 10 cm⁻¹, 1.1 km/s, 0.62 ps, 2.7%; branch 2 at q = (1/5, 0, 1/5), ×4, 10 cm⁻¹, 0.92 km/s, 0.18 ps, 0.9%; branch 60 at q = (1/5, 1/3, 2/5), ×8, 377 cm⁻¹, 0.83 km/s, 0.17 ps, 0.8%; branch 59 at q = (1/5, 2/9, 2/5), ×8, 375 cm⁻¹, 0.83 km/s, 0.15 ps, 0.7%; branch 59 at q = (1/5, 2/9, 1/5), ×8, 374 cm⁻¹, 0.94 km/s, 0.10 ps, 0.6%; branch 2 at q = (0, 1/9, 0), ×2, 7 cm⁻¹, 1.1 km/s, 0.17 ps, 0.6%; branch 1 at q = (1/5, 0, 0), ×2, 9 cm⁻¹, 1.1 km/s, 0.12 ps, 0.6%; branch 5 at q = (0, 1/9, 0), ×2, 19 cm⁻¹, 1.8 km/s, 0.06 ps, 0.5%. The modes nearest Γ also stand for the longer waves that the mesh misses, so their shares, and those of the lowest frequencies, depend on the mesh. The four-phonon rates are sampled at random, so the lifetime and share of a mode that is scattered mostly that way can be far off.", "It would be 3% higher without four-phonon scattering, the same with one isotope of each element, and the same by relaxation times. Tunnelling between modes gives 100% of it, or 1.4 W/(m K), which is left out of the shares of the heat above. In grains of 100 nm, whose walls scatter every phonon, it is 1.45 W/(m K), or 100% as much. That includes 1.4 W/(m K) of tunnelling, which was calculated again with the walls' scattering added to the modes' widths. Of the heat in those grains, tunnelling aside, half is carried below 318 cm⁻¹ and nine tenths below 398, and the lowest three branches carry 9%. With tunnelling, the conductivity within such a grain is 1.51 W/(m K) along a, 1.38 along b and 1.46 along c. Tunnelling isn't calculated again for the mean values without four-phonon scattering and with one isotope of each element, but is held at 1.4 W/(m K).", "By the fitted force constants, the lowest optical mode at Γ is 13 cm⁻¹, with 74% of its kinetic energy on Tl (39% on Tl2 and 34% on Tl1) and 21% on O (11% on O3); and the lowest mode of the waves that double the cell, at q = (0, 0, 1/2), is 10 cm⁻¹, with 77% of its kinetic energy on Tl (39% on Tl2 and 38% on Tl1) and 14% on O. Under 40 cm⁻¹ the fit can be off by tens of cm⁻¹, and can hide a weak instability. A mode can be low because its atoms are heavy, so these shares needn't show which atom is held most loosely.", "At 600 K its phonons are strongly damped. Heat then also shifts their frequencies, which is left out, and can change the value by a third or more.", "A separate calculation of its harmonic spectrum, by frozen waves, found no imaginary mode at its own wavevectors.", "The remaining notes are on the crystal's structure and ground state.", "The ground state's band edges weren't searched for again with spin–orbit coupling, so its gap with that may be too wide."]}, "run_times": {"this_property": ["Drawing of randomly displaced supercells: 3 s on 4 vCPUs (AMD EPYC).", "r²SCAN single point, 54 runs: from 7 s (84 atoms, 2 k-points) to 59 s (140 atoms, 6 k-points) on 16 vCPUs (AMD EPYC), summing to 20 min.", "r²SCAN DFPT permittivity and Born charges with their ground state (28 atoms, 16 k-points, further k-points of its own for the field's response): 21 s on 16 vCPUs (AMD EPYC).", "phono3py and FourPhonon, phonon Boltzmann transport with three-phonon scattering and randomly sampled four-phonon processes, after a fit of force constants to given forces (28 atoms, 225 three-phonon q-points): 5.1 min on 16 vCPUs (AMD EPYC).", "Together these used 6.8 vCPU-hours."]}}